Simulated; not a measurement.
{"formula": "Ca2Mg2Cu", "space_group": "Ibam", "property": "electric field gradients and quadrupole couplings", "method": {"name": "r²SCAN", "program": "dft", "known_error": "In our tests on 74 crystals, 83 quadrupole couplings of various elements lay typically 10% from the measured ones, and within 25% four times in five, though small ones can be far off."}, "notes": ["The gradients are for atoms at rest. Vzz is the tensor's principal value of largest size. A coupling is the size of eQVzz/h, for the isotope's tabulated quadrupole moment Q (Stone, IAEA, INDC(NDS)-0833, 2021)."], "caution": "Some of these results are doubtful; see the notes after them.", "values": {"sites": {"Ca": {"Vzz_1e21_V_per_m2": -1.43, "asymmetry": 0.21, "isotope": "43Ca", "quadrupole_coupling_size_MHz": 1.41, "highest_NQR_line_MHz": 0.3}, "Mg": {"Vzz_1e21_V_per_m2": -0.58, "asymmetry": 0.2, "isotope": "25Mg", "quadrupole_coupling_size_MHz": 2.81, "highest_NQR_line_MHz": 0.835}, "Cu": {"Vzz_1e21_V_per_m2": 3.07, "asymmetry": 0.48, "Vzz_axis": "along b", "isotope": "63Cu", "quadrupole_coupling_size_MHz": 16.3, "highest_NQR_line_MHz": 8.47}}}, "structure": {"cell": {"a": 6.606, "b": 14.199, "c": 5.686}, "sites": [["Ca", "8j", 0.1838, 0.1684, 0], ["Mg", "8j", 0.1764, 0.432, 0], ["Cu", "4a", 0, 0, 0.25]], "relaxed_in": "r²SCAN", "starting_structure": "a calculated one from the Alexandria database"}, "ground_state": {"method": "r²SCAN", "program": "dft", "energy_above_hull_meV_per_atom": 62, "magnetic_order": "none"}, "notes_on_the_results": {"notes": ["By Löwdin's projections, Cu's d orbitals hold 9.82 electrons, and dxy + dx²−y² − (dxz + dyz)/2 − dz² is +0.01, with z along the axis of Vzz. These counts move charge from anions to cations, so they compare only between sites with like neighbours, and to about 0.03 electron. A positive imbalance makes Vzz more positive, but uneven p orbitals, which aren't counted, often outweigh it.", "At Ca and Mg, a coarser mesh of k-points may change the gradient by up to a quarter, or by 0.04 × 10²¹ V/m² where it is small."]}, "run_times": {"this_property": ["r²SCAN single point with electric field gradients, 2 runs (10 atoms): 12 s (768 k-points) and 24 s (1,600 k-points) on 16 vCPUs (AMD EPYC).", "r²SCAN single point (10 atoms, 320 k-points): 36 s on 4 vCPUs (AMD EPYC).", "Together these used 12 vCPU-minutes."]}}